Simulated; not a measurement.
{"formula": "CsNbB2O6", "space_group": "Pmn2_1", "property": "the gap, split-off energies, and Rashba and valley splittings of an insulator", "method": {"name": "a study of the band edges with spin–orbit coupling, starting from the crystal as relaxed in r²SCAN", "program": "dft", "settings": {"functional": "r2SCAN"}, "run_in": "r²SCAN with spin–orbit coupling", "as_run": ["The DFT code calculated the crystal again in r²SCAN with spin–orbit coupling, self-consistently and with no atom moved."], "in_general": "The DFT code finds the band edges self-consistently with spin–orbit coupling, on the ground state's structure. A Rashba or other linear coefficient is half the slope at which the spins' branches part, from where time reversal joins them. In r²SCAN, split-off energies lie typically 5% under the measurements in Carrier and Wei (arXiv:cond-mat/0403409). One giant Rashba splitting matches Sakano's photoemission (arXiv:1205.3005). The gaps are too narrow. The DFT code gives the levels and spins. Our own scripts take their differences and slopes, and take the crystal field out of a split-off energy by Hopfield's model."}, "notes": ["The DFT code calculated the crystal again in r²SCAN with spin–orbit coupling, self-consistently and with no atom moved."], "values": {"band_gap_with_spin–orbit_coupling_in_r²SCAN_in_eV": 3.81, "split-off_energy_of_the_valence_edge_in_r²SCAN_in_eV": null, "spin_splitting_at_the_valence_edge_in_r²SCAN_in_meV": 0, "linear_coefficient_of_the_valence_edge's_spin_splitting_in_r²SCAN_in_eV_Å": 0.03, "share_of_Rashba's_pattern_in_the_valence_edge's_spins_in_r²SCAN_in_%": 0, "share_of_the_valence_edge's_spins_on_one_axis_in_r²SCAN_in_%": null, "overall_share_of_the_valence_edge's_spins_on_one_axis_in_r²SCAN_in_%": null, "split-off_energy_of_the_conduction_edge_in_r²SCAN_in_eV": null, "spin_splitting_at_the_conduction_edge_in_r²SCAN_in_meV": 0, "linear_coefficient_of_the_conduction_edge's_spin_splitting_in_r²SCAN_in_eV_Å": 0.09, "share_of_Rashba's_pattern_in_the_conduction_edge's_spins_in_r²SCAN_in_%": 46, "share_of_the_conduction_edge's_spins_on_one_axis_in_r²SCAN_in_%": 100, "overall_share_of_the_conduction_edge's_spins_on_one_axis_in_r²SCAN_in_%": 100, "valley_splitting_of_the_valence_edge_in_r²SCAN_in_meV": 0}, "structure": {"cell": {"a": 7.579, "b": 3.996, "c": 9.766}, "sites": [["Cs", "2a", 0, 0.0305, 0], ["Nb", "2a", 0, 0.3859, 0.3897], ["B", "4b", 0.1632, 0.5111, 0.678], ["O", "2a", 0, 0.5346, 0.7439], ["O", "2a", 0, 0.937, 0.3889], ["O", "4b", 0.1765, 0.4408, 0.5429], ["O", "4b", 0.191, 0.4346, 0.2551]], "relaxed_in": "r²SCAN", "starting_structure": "a measured one from the Crystallography Open Database"}, "notes_on_the_results": {"notes": ["Band gap with the coupling: 3.81 eV, indirect, from the zone-boundary point k = (0, 0.5, 0) to Γ, against 3.81 eV without it. Here k is in the reciprocal axes of the conventional cell.", "Without the coupling, neither edge is a threefold level that lies clear of the other bands, so no split-off energy is given.", "Spins at the valence edge: the band's two branches lie within 1 meV of each other. Near the zone-boundary point k = (0, 0.5, 0) they have no splitting that is linear in k, or one with a coefficient under 0.05 eV Å. The fit gives about 0.031, which is too small for this tool to resolve.", "Spins at the conduction edge: the band's two branches lie within 1 meV of each other. Near Γ they part by 2αk, with a linear coefficient α of 0.09 eV Å along [1 0 0] and next to nothing across it. The spins keep mostly to one axis, along [0 1 0]. Their component along it makes up 100% of their squared length, with each direction of k weighted by its splitting squared. Rashba's pattern makes up 46% of the spins' squared length, with the same weights."]}, "run_times": {"this_calculation": ["r²SCAN+SOC single point with band energies (20 atoms, 36 k-points, with a search for the band edges over many further k-points): 62 s on 16 vCPUs (AMD EPYC)."]}}